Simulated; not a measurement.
{"formula": "SrCaRu2Si2", "space_group": "P4mm", "property": "Mössbauer parameters", "of": {"nucleus": "99Ru"}, "method": {"name": "r²SCAN", "program": "dft", "known_error": "In our tests its isomer shifts missed 11 measured ones by 0.06 mm/s on average, of a range of 1.9."}, "notes": ["The parameters are for atoms at rest. Velocities are for the γ ray of 89.4 keV. The coupling is eQVzz, for the excited level's tabulated quadrupole moment Q of +231 mb (Stone, IAEA, INDC(NDS)-0833, 2021).", "The isomer shift is against Ru metal, from the density at the nucleus by a straight line that is fitted to the measured shifts of 11 sites. Four of those are complex ions, which we calculated in salts of our own choice. We haven't compared this nucleus's calculated couplings with measured ones."], "structure": {"cell": {"a": 4.273, "c": 7.052}, "sites": [["Sr", "1a", 0, 0, 0], ["Ca", "1b", 0.5, 0.5, 0.3704], ["Ru", "2c", 0.5, 0, 0.6669], ["Si", "1a", 0, 0, 0.5143], ["Si", "1b", 0.5, 0.5, 0.8237]], "relaxed_in": "r²SCAN", "starting_structure": "a calculated one from the Open Quantum Materials Database"}, "values": {"sites": {"Ru": {"isomer_shift_mm_per_s": -0.33, "quadrupole_coupling_mm_per_s": 0.74, "Vzz_1e21_V_per_m2": 9.58, "asymmetry": 0.02, "Vzz_axis": "along c"}}}, "ground_state": {"method": "r²SCAN", "program": "dft", "energy_above_hull_meV_per_atom": 8, "magnetic_order": "none"}, "notes_on_the_results": {"notes": ["By Löwdin's projections, Ru's d orbitals hold 7.60 electrons, and dxy + dx²−y² − (dxz + dyz)/2 − dz² is −0.29, with z along the axis of Vzz. These counts move charge from anions to cations, so they compare only between sites with like neighbours, and to about 0.03 electron. A positive imbalance makes Vzz more positive, but uneven p orbitals, which aren't counted, often outweigh it."]}, "run_times": {"this_property": ["r²SCAN single point with electric field gradients (6 atoms, 3,072 k-points): 12 s on 16 vCPUs (AMD EPYC).", "r²SCAN single point with electric field gradients (6 atoms, 1,440 k-points): 24 s on 4 vCPUs (AMD EPYC).", "r²SCAN single point (6 atoms, 640 k-points): 18 s on 4 vCPUs (AMD EPYC).", "Together these used 6.0 vCPU-minutes."]}}